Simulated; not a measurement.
{"formula": "Ba2PdUO6", "space_group": "C2/m", "property": "electric field gradients and quadrupole couplings", "method": {"name": "r²SCAN", "program": "dft", "known_error": "In our tests on 74 crystals, 83 quadrupole couplings of various elements lay typically 10% from the measured ones, and within 25% four times in five, though small ones can be far off."}, "notes": ["The gradients are for atoms at rest. Vzz is the tensor's principal value of largest size. A coupling is the size of eQVzz/h, for the isotope's tabulated quadrupole moment Q (Stone, IAEA, INDC(NDS)-0833, 2021). A site's number counts its element's sites in the structure's order. The gradients are calculated with harder PAW data than usual, which can change the gradients at elements other than U by about a tenth.", "Spin–orbit coupling is left out, which can move the gradients at and beside U. In our tests it moved some heavy elements' by next to nothing, and Bi's in Bi₂Se₃ by over half.", "The remaining notes are on the crystal's structure and ground state.", "Where empty 5f levels set the gap, that in r²SCAN can be far narrower than a hybrid functional's, and we haven't tested it against measurement.", "With spin–orbit coupling a gap in r²SCAN is usually too narrow, so it needn't be nearer the real one than the gap without."], "caution": "Some of these results are doubtful; see the notes after them.", "structure": {"cell": {"a": 11.361, "b": 5.724, "c": 5.703, "beta": 119.07}, "sites": [["Ba", "4i", 0.2472, 0, 0.7254], ["Pd", "2a", 0, 0, 0], ["U", "2d", 0, 0.5, 0.5], ["O", "4i", 0.3046, 0, 0.2314], ["O", "8j", 0.0479, 0.2431, 0.29]], "relaxed_in": "r²SCAN", "starting_structure": "a calculated one from the Alexandria database"}, "values": {"sites": {"Ba": {"Vzz_1e21_V_per_m2": -6.09, "asymmetry": 0.38, "isotope": "137Ba", "quadrupole_coupling_size_MHz": 34.8, "highest_NQR_line_MHz": 17.8}, "Pd": {"Vzz_1e21_V_per_m2": null}, "U": {"Vzz_1e21_V_per_m2": 21.5, "asymmetry": 0.83, "Vzz_axis": "towards a neighbouring O"}, "O1": {"Vzz_1e21_V_per_m2": -0.94, "asymmetry": 0.69, "isotope": "17O", "quadrupole_coupling_size_MHz": 0.581, "highest_NQR_line_MHz": 0.162}, "O2": {"Vzz_1e21_V_per_m2": 7.04, "asymmetry": 0.19, "isotope": "17O", "quadrupole_coupling_size_MHz": 4.36, "highest_NQR_line_MHz": 1.3}}}, "ground_state": {"method": "r²SCAN", "program": "dft", "energy_above_hull_meV_per_atom": 34, "magnetic_order": "none"}, "notes_on_the_results": {"notes": ["In 10²¹ V/m², Vzz comes out as −14.8 (asymmetry 0.12) at Pd. That isn't given as a value, since it's what is left of large parts that cancel, on which our codes have disagreed.", "Where the asymmetry is near 1, Vzz's sign and axis say little."]}, "run_times": {"this_property": ["r²SCAN single point with electric field gradients (10 atoms, 245 k-points, 800 eV cutoff): 36 s on 4 vCPUs (AMD EPYC)."]}}